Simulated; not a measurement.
{"formula": "Ni2RhPt8", "space_group": "C2/m", "property": "orbital make-up of the electronic states", "method": {"name": "r²SCAN, with Löwdin's projections of the states", "program": "our DFT code", "known_error": "In our tests on 61 crystals, our DFT code and VASP agreed within 0.05 eV on a centre and 1 point on a share nine times in ten, but another choice of orbitals often changes a share by 10 to 60% of itself, and typically moves a centre by 0.1 eV, or by 0.3 for an early metal's d and 0.7 for a metal's p."}, "notes": ["Our DFT code projects the states on free atoms' orbitals, made orthogonal by Löwdin's method, and our own script averages over energy, so counts and shares are approximate.", "A shell's centre is the mean energy of the middle 80% of its filled states, over all its element's atoms, and its marks are the means around their 10% and 90% points. Its count includes its share of the bonds, so a formally empty shell has one too.", "Energies are from the Fermi level, and states are counted down to −12 eV. A shell may have gaps between its marks, so its centre is a mean and needn't be a level. Weight in a distant band can pull a mark far out, and the centre too.", "Densities of states are of both spins, and are converged to about 5%, except beside narrow peaks and in dips. Those at the Fermi level are averaged over about 0.1 eV, so beside a steep edge they take in its tail.", "The rest of the states lies in shells that aren't named, such as most elements' outer s, or in no orbital, as between the atoms. Most metals' empty p shells aren't projected on, so their neighbours' counts and shares take in part of that weight.", "These states are calculated without spin–orbit coupling, which would split Pt 5d.", "The remaining notes are on the crystal's structure and ground state.", "The magnetic orders were compared without spin–orbit coupling, which is strong on Rh, and can change which is lowest.", "r²SCAN can give a metal moments that are too large, or that the real one lacks, and can choose the wrong order."], "structure": {"cell": {"a": 13.901, "b": 3.873, "c": 6.154, "beta": 105.91}, "sites": [["Ni", "4i", 0.2739, 0, 0.3647], ["Rh", "2a", 0, 0, 0], ["Pt", "4i", 0.0987, 0, 0.4561], ["Pt", "4i", 0.1823, 0, 0.9161], ["Pt", "4i", 0.3591, 0, 0.8056], ["Pt", "4i", 0.4513, 0, 0.2734]], "relaxed_in": "r²SCAN", "starting_structure": "a calculated one from the Alexandria database"}, "values": {"filled_shells": {"Ni 3d": {"electrons_per_atom": 8.7, "centre_eV": -2.25, "lower_mark_eV": -4.4, "upper_mark_eV": -0.6}, "Rh 4d": {"electrons_per_atom": 8.2, "centre_eV": -2.63, "lower_mark_eV": -5.8, "upper_mark_eV": -0.4}, "Pt 5d": {"electrons_per_atom": 8.9, "centre_eV": -3.55, "lower_mark_eV": -6.1, "upper_mark_eV": -0.8}}, "states_at_the_fermi_level_per_eV_per_atom": 1.07, "mean_states_per_eV_per_atom_in_ranges_from_the_fermi_level": {"−1.5 to 0 eV": 1.36, "−0.3 to 0 eV": 1.23, "0 to 0.3 eV": 0.97, "0 to 1.5 eV": 0.64}, "shares_at_the_fermi_level_percent": {"Pt 5d": 62, "Ni 3d": 18, "Rh 4d": 13, "the rest": 6}, "states_at_the_fermi_level_per_eV_per_atom_of_its_element": {"Ni 3d": 1.06, "Rh 4d": 1.56, "Pt 5d": 0.91}}, "ground_state": {"method": "r²SCAN", "program": "our DFT code", "energy_above_hull_meV_per_atom": 18, "magnetic_order": "ferromagnetic"}, "notes_on_the_results": {"notes": ["Within 1.5 eV of the Fermi level the density of states, per eV and atom and averaged over about 0.1 eV, is highest (1.54) at −1.40 eV. Within 1.5 eV of the Fermi level it is lowest (0.27) at +1.30 eV."]}, "run_times": {"this_property": ["Our DFT code, r²SCAN single point with density of states, with its SCF unconverged (11 atoms, 600 k-points, 3,564-point k-mesh for the density of states, spin-polarised): 7.1 min on 16 vCPUs (Intel Xeon).", "Our DFT code, r²SCAN single point with density of states (11 atoms, 600 k-points, 3,564-point k-mesh for the density of states, spin-polarised): 10 min on 32 vCPUs (Intel Xeon).", "Together these used 7.2 vCPU-hours."]}}